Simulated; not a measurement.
{"formula": "Y6Si2Te3S", "space_group": "C2/m", "property": "plasma frequency and Fermi velocity", "method": {"name": "r²SCAN+rVV10", "program": "The DFT code and BoltzTraP2 26.3.1", "known_error": "In our tests on 28 metals, its plasma frequencies missed the measured ones by 13% in the median and were mostly too high, most of all in the magnets Fe and FeSn, at 1.7 and 2.6 times the measured."}, "notes": ["BoltzTraP2 interpolated the bands from 481 irreducible k-points. The sums over the Fermi surface are at 300 K, without spin–orbit coupling. The plasma frequency is Drude's, unscreened. All electrons are taken to have one mean free path λ, which isn't calculated. Correlations that make electrons heavier are left out."], "structure": {"cell": {"a": 18.492, "b": 4.166, "c": 8.509, "beta": 105.14}, "sites": [["Y", "4i", 0.1609, 0, 0.6031], ["Y", "4i", 0.1734, 0, 0.0652], ["Y", "4i", 0.4903, 0, 0.2663], ["Si", "4i", 0.3343, 0, 0.1697], ["Te", "2a", 0, 0, 0], ["Te", "4i", 0.3355, 0, 0.6658], ["S", "2c", 0, 0, 0.5]], "relaxed_in": "r²SCAN+rVV10", "starting_structure": "a calculated one from the Alexandria database"}, "values": {"plasma_frequency_eV": 3.48, "rms_fermi_velocity_1e5_m_per_s": 6.2, "resistivity_times_mean_free_path_1e-16_ohm_m2": 26.2, "lowest_plasma_frequency_eV": 2.65, "highest_plasma_frequency_eV": 3.91, "resistivity_times_mean_free_path_along_best_axis_1e-16_ohm_m2": 20.4, "resistivity_times_mean_free_path_along_worst_axis_1e-16_ohm_m2": 42.5}, "ground_state": {"method": "r²SCAN+rVV10", "program": "dft", "energy_above_hull_meV_per_atom": 19, "magnetic_order": "none"}, "notes_on_the_results": {"notes": ["The plasma frequency is 3.91 eV along b, 3.74 at 17° from [101] and 2.65 at 25° from [10−1], with a root mean square of 3.48. On their own k-mesh, these sums have 0.32 states per eV and atom at the Fermi level.", "The resistivity times λ is 20.4 × 10⁻¹⁶ Ω m² along b, 23.8 at 20° from [101] and 42.5 at 22° from [10−1], with a harmonic mean of 26.2."]}, "run_times": {"this_property": ["r²SCAN+rVV10 single point with band energies, 5 runs (12 atoms, 160 k-points): from 14 s (bands at 80 k-points) to 26 s (bands at 320 k-points) on 16 vCPUs (AMD EPYC), summing to 1.8 min.", "BoltzTraP2, band interpolation and Boltzmann transport, 3 runs (12 atoms, 3 bands): from 4 s (80 irreducible k-points) to 5 s (481 irreducible k-points) on 4 vCPUs (AMD EPYC), summing to 13 s.", "Together these used 30 vCPU-minutes."]}}